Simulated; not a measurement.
{"material": "V₂AlC on c-BN(001)", "family": "contacts to nitride semiconductors", "design": {"semiconductor": "c-BN", "face": "(001)", "contact": "V2AlC"}, "name": "V₂AlC on c-BN(001)", "semiconductor": "c-BN", "semiconductor_face": "(001)", "contact": "V2AlC", "contact_structure": "MAX phase", "contact_space_group": "P6_3/mmc", "spin": "none, so any magnetic order is left out", "terminating_element": null, "segregated_element": null, "method": "Periodic cells of alternating semiconductor and contact, each with two interfaces and its own orientation of the contact, which takes the strain. The learned potential PET-MAD chose each cell's endings and arrangement. Our DFT code then relaxed all but the semiconductor's middle in r²SCAN (PAW, 480 eV). A barrier joins r²SCAN's Fermi level to the bulk's HSE06 band edges through the electrostatic potential in that middle, with spin–orbit coupling in the valence edge. It and the interface energy are means of the cell's two interfaces. The interface energy is against the bulk semiconductor and the strained contact, whose strain energy is the learned potential's, at the chemical potentials given, which are in the middle of any range that is left free, and against the pure element for any added atoms. That with no reservoir has each cell at the potentials that favour it least, of those that the two crystals allow. A relaxation has settled once its forces are under 0.12 eV/Å and the next step promises under 0.03 eV, or once they are under 0.35 eV/Å and two steps have gained under 0.03 eV.", "check_against_measurements": {"summary": "This method failed its comparison with measurements on such contacts. Against published electron barriers of 13 contacts on GaN and AlN, it was 1.16 eV off (root mean square), though studies of n-type and p-type layers differ by more than that among themselves. Within one study, the difference between two contacts was 1.00 eV off, which is worse than the 0.42 eV of predicting none. AlGaN₂, BN, most compounds and interface energies are unchecked. That comparison came before the search was made to favour stoichiometric faces, and a rerun of most of its cases was still worse than predicting none. The calculated gaps of GaN and AlN are 3.15 and 5.61 eV, against a measured 3.43 (Liu et al., MRS Proceedings) and 6.02 (Physical Review B 82, 075208, 2010). So these values are this method's, and aren't known to be a real contact's.", "properties": {}}, "notes": ["every interface is clean and at 0 K; the search lets the outer 3 to 4 Å of each crystal mix, which for a reactive metal can take up most or all of the contact, as that may be only 11 Å thick", "the search is short and can miss the lowest arrangement, and the barriers have no image lowering or band bending", "the k-mesh is shifted to leave out the zone's centre, so states at a band's very edge aren't sampled; a negative barrier means that the Fermi level lies in the band, and its size is rough", "VASP supplied the band edges' small steps from the k-mesh to the true extrema, and the spin–orbit shift", "in choosing the cells, any more or less N than a stoichiometric face has was priced at whichever end of the semiconductor's range of chemical potentials favours it least"], "electron_barrier_eV": 2.9, "hole_barrier_eV": 2.88, "hse06_band_gap_eV": 5.78, "interface_energy_J_per_m2": 2.97, "interface_energy_with_no_reservoir_J_per_m2": 3.96, "values_are": "means over the cells", "cells_without_a_result": 0, "barrier_standard_error_eV": 0.19, "barrier_standard_error_is": "from the 0.27 eV by which such a contact's cells usually scatter", "chemical_potentials_against_the_elements_eV": {"B": -1.32, "N": -1.32, "V": -0.41, "Al": -0.82, "C": -0.82}, "cells": [{"contact_face": "(0001)", "contact_strains_percent": [2.3, 1.2], "area_angstrom2": 52.2, "formula": "C22Al14B80N80V42", "electron_barrier_eV": 2.74, "hole_barrier_eV": 3.04, "interface_energy_J_per_m2": 3.03, "rough_electron_barriers_at_the_semiconductors_upper_and_lower_faces_from_the_field_in_its_middle_eV": [2.88, 2.6], "k_mesh": [6, 4, 1], "largest_force_eV_per_angstrom": 0.338, "relaxation_settled": true, "thickest_mixed_layer_angstrom": 0.3, "contact_atoms": 78, "contact_atoms_over_3.6_angstrom_from_the_semiconductors": 41, "structure_from_the_learned_potential": {"lattice_angstrom": [[-5.11, 0.0, 0.0], [-2.555, -10.22, 0.0], [-0.628, 2.902, 35.883]], "species": ["V", "V", "V", "V", "V", "V", "V", "C", "C", "C", "C", "C", "C", "C", "V", "V", "V", "V", "V", "V", "V", "N", "N", "N", "N", "B", "B", "B", "B", "B", "B", "B", "B", "N", "N", "N", "N", "N", "N", "N", "N", "B", "B", "B", "B", "B", "B", "B", "B", "N", "N", "N", "N", "N", "N", "N", "N", "B", "B", "B", "B", "B", "B", "B", "B", "N", "N", "N", "N", "N", "N", "N", "N", "B", "B", "B", "B", "B", "B", "B", "B", "N", "N", "N", "N", "N", "N", "N", "N", "B", "B", "B", "B", "B", "B", "B", "B", "N", "N", "N", "N", "N", "N", "N", "N", "B", "B", "B", "B", "B", "B", "B", "B", "N", "N", "N", "N", "N", "N", "N", "N", "B", "B", "B", "B", "B", "B", "B", "B", "N", "N", "N", "N", "N", "N", "N", "N", "B", "B", "B", "B", "B", "B", "B", "B", "N", "N", "N", "N", "N", "N", "N", "N", "B", "B", "B", "B", "B", "B", "B", "B", "N", "N", "N", "N", "N", "N", "N", "N", "B", "B", "B", "B", "B", "B", "B", "B", "N", "C", "N", "N", "N", "V", "V", "V", "V", "V", "V", "V", "C", "C", "C", "C", "C", "C", "C", "V", "V", "V", "V", "V", "V", "V", "Al", "Al", "Al", "Al", "Al", "Al", "Al", "V", "V", "V", "V", "V", "V", "V", "C", "C", "C", "C", "C", "C", "C", "V", "V", "V", "V", "V", "V", "V", "Al", "Al", "Al", "Al", "Al", "Al", "Al"], "cartesian_positions_angstrom": [[-3.943, -5.299, -11.625], [-3.944, -2.372, -11.625], [-1.398, -3.835, -11.618], [-1.396, -0.882, -11.548], [-6.506, -6.789, -11.548], [-3.964, -8.219, -11.537], [-6.52, -9.672, -11.536], [-2.227, -5.284, -10.569], [-2.228, -2.386, -10.569], [-4.817, -3.834, -10.538], [-4.829, -6.736, -10.48], [-4.83, -0.933, -10.48], [-4.818, -9.669, -10.452], [-2.263, -8.222, -10.451], [-3.145, -3.834, -9.455], [-3.166, -0.994, -9.425], [-3.164, -6.673, -9.426], [-5.641, -2.407, -9.389], [-5.638, -5.262, -9.387], [-5.677, -8.258, -9.268], [-3.124, -9.63, -9.269], [-3.863, -5.192, -8.147], [-3.874, -2.477, -8.152], [-6.411, -9.973, -8.066], [-3.852, -7.912, -8.07], [-2.68, -2.527, -7.236], [-2.662, -5.132, -7.241], [-5.049, -2.532, -7.2], [-5.038, -5.132, -7.2], [-5.24, -10.173, -7.152], [-7.58, -10.167, -7.142], [-5.022, -7.716, -7.145], [-2.685, -7.708, -7.156], [-2.549, -3.831, -6.379], [-2.555, -6.396, -6.346], [-2.55, -1.265, -6.338], [-5.115, -3.832, -6.343], [-5.121, -1.256, -6.319], [-5.119, -6.407, -6.317], [-5.112, -8.951, -6.249], [-2.557, -8.929, -6.251], [-1.278, -3.825, -5.43], [-1.281, -1.26, -5.407], [-6.394, -6.397, -5.414], [-3.838, -3.829, -5.412], [-3.845, -1.273, -5.383], [-3.841, -6.389, -5.383], [-3.841, -8.943, -5.352], [-6.394, -8.936, -5.35], [-1.282, -2.544, -4.526], [-1.283, -5.114, -4.534], [-3.832, -2.555, -4.521], [-3.832, -5.107, -4.526], [-3.83, -0.003, -4.496], [-3.837, -7.658, -4.498], [-1.284, 0.002, -4.497], [-6.392, -7.657, -4.496], [-5.112, -10.226, -3.591], [-5.111, -7.658, -3.593], [-5.114, -5.111, -3.61], [-2.558, -10.227, -3.598], [-2.562, -7.659, -3.593], [-2.555, -5.109, -3.609], [-2.553, -2.553, -3.606], [-5.114, -2.553, -3.606], [-5.11, -8.942, -2.71], [-5.11, -6.387, -2.71], [-5.11, -3.832, -2.71], [-2.555, -8.942, -2.71], [-2.555, -6.387, -2.71], [-2.555, -3.832, -2.71], [-2.555, -1.278, -2.71], [-5.11, -1.278, -2.71], [-1.278, -1.278, -1.807], [-3.832, -8.942, -1.807], [-3.832, -6.387, -1.807], [-3.832, -1.278, -1.807], [-6.387, -8.942, -1.807], [-6.387, -6.387, -1.807], [-1.278, -3.832, -1.807], [-3.832, -3.832, -1.807], [-1.278, 0.0, -0.903], [-3.832, -7.665, -0.903], [-3.832, -5.11, -0.903], [-3.832, 0.0, -0.903], [-6.387, -7.665, -0.903], [-6.387, -5.11, -0.903], [-1.278, -2.555, -0.903], [-3.832, -2.555, -0.903], [-5.11, -2.555, 0.0], [0.0, 0.0, 0.0], [-2.555, -7.665, 0.0], [-2.555, -2.555, 0.0], [-2.555, 0.0, 0.0], [-5.11, -7.665, 0.0], [-5.11, -5.11, 0.0], [-2.555, -5.11, 0.0], [-5.11, -1.278, 0.903], [-2.555, -8.942, 0.903], [-2.555, -6.387, 0.903], [-2.555, -1.278, 0.903], [-5.11, -8.942, 0.903], [-5.11, -6.387, 0.903], [-5.11, -3.832, 0.903], [-2.555, -3.832, 0.903], [-3.832, -3.832, 1.807], [-3.832, -1.278, 1.807], [-6.387, -8.942, 1.807], [-1.278, -3.832, 1.807], [-1.278, -1.278, 1.807], [-3.832, -8.942, 1.807], [-3.832, -6.387, 1.807], [-6.387, -6.387, 1.807], [-3.832, -2.555, 2.71], [-3.832, 0.0, 2.71], [-6.387, -7.665, 2.71], [-1.278, -2.555, 2.71], [-1.278, 0.0, 2.71], [-3.832, -7.665, 2.71], [-3.832, -5.11, 2.71], [-6.387, -5.11, 2.71], [-2.555, -5.102, 3.618], [-2.554, -2.553, 3.616], [-2.552, 0.003, 3.606], [-5.107, -5.102, 3.615], [-5.109, -2.554, 3.612], [-0.003, -0.008, 3.606], [-2.553, -7.665, 3.608], [-5.111, -7.663, 3.603], [-2.563, -8.95, 4.499], [-5.118, -8.939, 4.503], [-5.109, -6.381, 4.504], [-5.113, -1.286, 4.512], [-2.56, -1.279, 4.508], [-2.552, -6.38, 4.51], [-2.547, -3.826, 4.538], [-5.113, -3.826, 4.534], [-6.397, -8.944, 5.386], [-3.839, -8.943, 5.39], [-3.832, -6.385, 5.406], [-6.38, -6.381, 5.402], [-3.835, -1.276, 5.406], [-1.282, -1.279, 5.404], [-3.829, -3.826, 5.433], [-1.272, -3.829, 5.452], [-6.396, -7.654, 6.272], [-3.838, -7.663, 6.283], [-3.845, -0.001, 6.286], [-1.283, -0.012, 6.289], [-3.823, -5.118, 6.34], [-3.832, -2.538, 6.348], [-6.38, -5.132, 6.357], [-1.27, -2.528, 6.363], [-5.129, -7.687, 7.158], [-2.551, -7.666, 7.163], [-2.573, -10.2, 7.176], [-2.559, 0.004, 7.168], [-5.086, -5.142, 7.24], [-2.554, -5.147, 7.244], [-5.093, -2.509, 7.254], [-2.56, -2.518, 7.242], [-5.142, -8.957, 8.01], [-2.578, -8.917, 8.013], [-2.523, -3.833, 8.134], [-5.078, -3.833, 8.152], [-5.092, -6.456, 8.156], [-2.563, -6.446, 8.183], [-5.1, -1.205, 8.18], [-2.58, -1.228, 8.177], [-3.87, -8.822, 8.882], [-3.789, -3.832, 8.896], [-6.424, -9.019, 8.895], [-3.844, -6.843, 9.021], [-3.855, -0.814, 9.041], [-6.369, -6.462, 9.052], [-1.291, -1.212, 9.066], [-1.236, -3.841, 9.104], [-6.309, -7.903, 9.919], [-3.769, -9.951, 9.974], [-6.284, -5.199, 9.987], [-1.18, -2.511, 9.986], [-3.728, -3.847, 10.271], [-4.534, -8.243, 11.048], [-7.091, -9.68, 11.077], [-1.947, -0.959, 11.3], [-4.645, -5.259, 11.321], [-4.646, -2.442, 11.321], [-1.991, -6.708, 11.325], [-2.093, -3.845, 11.369], [-2.853, -8.228, 12.3], [-5.406, -9.683, 12.308], [-5.436, -6.778, 12.392], [-0.311, -0.914, 12.4], [-2.897, -2.384, 12.486], [-2.901, -5.313, 12.488], [-5.443, -3.848, 12.491], [-6.27, -8.257, 13.403], [-3.712, -9.646, 13.404], [-3.729, -0.889, 13.428], [-3.742, -6.81, 13.429], [-6.293, -5.316, 13.528], [-1.18, -2.377, 13.528], [-3.733, -3.852, 13.545], [-7.149, -9.678, 15.607], [-4.596, -8.239, 15.607], [-2.038, -6.802, 15.617], [-4.579, -2.361, 15.638], [-2.036, -0.896, 15.619], [-4.582, -5.336, 15.639], [-2.022, -3.847, 15.65], [-3.731, -9.686, 17.784], [-6.288, -8.231, 17.784], [-3.732, -6.776, 17.784], [-1.177, -2.382, 17.784], [-3.73, -0.922, 17.786], [-6.289, -5.317, 17.782], [-3.735, -3.85, 17.782], [-0.321, -0.925, 18.89], [-5.431, -9.685, 18.891], [-2.878, -8.227, 18.89], [-5.437, -3.85, 18.882], [-2.879, -2.387, 18.886], [-5.435, -6.77, 18.887], [-2.882, -5.311, 18.884], [-7.134, -9.683, 19.993], [-4.58, -8.223, 19.992], [-2.026, -6.766, 19.993], [-4.58, -2.392, 19.988], [-2.022, -0.928, 19.989], [-4.582, -5.31, 19.99], [-2.026, -3.853, 19.986], [-3.729, -9.672, 22.134], [-6.277, -8.208, 22.15], [-3.721, -6.761, 22.161], [-1.173, -2.406, 22.133], [-3.729, -0.93, 22.125], [-6.276, -5.315, 22.16], [-3.722, -3.87, 22.148]]}, "structure_relaxed_in_r2scan": {"lattice_angstrom": [[-5.11, 0.0, 0.0], [-2.555, -10.22, 0.0], [-0.591, 2.907, 35.837]], "species": ["V", "V", "V", "V", "V", "V", "V", "C", "C", "C", "C", "C", "C", "C", "V", "V", "V", "V", "V", "V", "V", "N", "N", "N", "N", "B", "B", "B", "B", "B", "B", "B", "B", "N", "N", "N", "N", "N", "N", "N", "N", "B", "B", "B", "B", "B", "B", "B", "B", "N", "N", "N", "N", "N", "N", "N", "N", "B", "B", "B", "B", "B", "B", "B", "B", "N", "N", "N", "N", "N", "N", "N", "N", "B", "B", "B", "B", "B", "B", "B", "B", "N", "N", "N", "N", "N", "N", "N", "N", "B", "B", "B", "B", "B", "B", "B", "B", "N", "N", "N", "N", "N", "N", "N", "N", "B", "B", "B", "B", "B", "B", "B", "B", "N", "N", "N", "N", "N", "N", "N", "N", "B", "B", "B", "B", "B", "B", "B", "B", "N", "N", "N", "N", "N", "N", "N", "N", "B", "B", "B", "B", "B", "B", "B", "B", "N", "N", "N", "N", "N", "N", "N", "N", "B", "B", "B", "B", "B", "B", "B", "B", "N", "N", "N", "N", "N", "N", "N", "N", "B", "B", "B", "B", "B", "B", "B", "B", "N", "C", "N", "N", "N", "V", "V", "V", "V", "V", "V", "V", "C", "C", "C", "C", "C", "C", "C", "V", "V", "V", "V", "V", "V", "V", "Al", "Al", "Al", "Al", "Al", "Al", "Al", "V", "V", "V", "V", "V", "V", "V", "C", "C", "C", "C", "C", "C", "C", "V", "V", "V", "V", "V", "V", "V", "Al", "Al", "Al", "Al", "Al", "Al", "Al"], "cartesian_positions_angstrom": [[-4.001, -5.299, -11.631], [-3.998, -2.368, -11.632], [-1.446, -3.833, -11.606], [-1.444, -0.888, -11.532], [-6.557, -6.778, -11.533], [-4.009, -8.214, -11.54], [-6.564, -9.671, -11.538], [-2.281, -5.284, -10.558], [-2.278, -2.384, -10.558], [-4.859, -3.834, -10.558], [-4.889, -6.735, -10.474], [-4.889, -0.93, -10.473], [-4.84, -9.67, -10.458], [-2.286, -8.216, -10.457], [-3.189, -3.834, -9.467], [-3.216, -0.974, -9.433], [-3.219, -6.697, -9.432], [-5.69, -2.423, -9.404], [-5.692, -5.245, -9.404], [-5.715, -8.29, -9.265], [-3.159, -9.601, -9.264], [-3.884, -5.19, -8.154], [-3.882, -2.476, -8.156], [-6.426, -9.971, -8.073], [-3.871, -7.917, -8.071], [-2.595, -2.536, -7.278], [-2.598, -5.13, -7.276], [-5.079, -2.534, -7.214], [-5.084, -5.138, -7.214], [-5.199, -10.186, -7.178], [-7.612, -10.178, -7.148], [-5.055, -7.708, -7.148], [-2.644, -7.702, -7.175], [-2.542, -3.831, -6.387], [-2.553, -6.398, -6.35], [-2.55, -1.27, -6.352], [-5.107, -3.835, -6.347], [-5.113, -1.264, -6.324], [-5.119, -6.406, -6.321], [-5.101, -8.954, -6.264], [-2.551, -8.935, -6.263], [-1.277, -3.838, -5.462], [-1.277, -1.271, -5.431], [-6.393, -6.407, -5.428], [-3.821, -3.837, -5.444], [-3.831, -1.283, -5.413], [-3.836, -6.39, -5.412], [-3.831, -8.948, -5.373], [-6.385, -8.948, -5.379], [-1.272, -2.563, -4.541], [-1.275, -5.113, -4.539], [-3.824, -2.565, -4.528], [-3.828, -5.109, -4.526], [-3.832, -0.01, -4.501], [-3.835, -7.663, -4.5], [-1.277, -0.009, -4.499], [-6.391, -7.673, -4.5], [-5.11, -10.224, -3.602], [-5.115, -7.658, -3.602], [-5.11, -5.109, -3.621], [-2.555, -10.226, -3.601], [-2.558, -7.661, -3.602], [-2.547, -5.108, -3.622], [-2.544, -2.557, -3.624], [-5.108, -2.556, -3.623], [-5.11, -8.942, -2.71], [-5.11, -6.387, -2.71], [-5.11, -3.832, -2.71], [-2.555, -8.942, -2.71], [-2.555, -6.387, -2.71], [-2.555, -3.832, -2.71], [-2.555, -1.278, -2.71], [-5.11, -1.278, -2.71], [-1.278, -1.278, -1.807], [-3.832, -8.942, -1.807], [-3.832, -6.387, -1.807], [-3.832, -1.278, -1.807], [-6.387, -8.942, -1.807], [-6.387, -6.387, -1.807], [-1.278, -3.832, -1.807], [-3.832, -3.832, -1.807], [-1.278, 0.0, -0.903], [-3.832, -7.665, -0.903], [-3.832, -5.11, -0.903], [-3.832, 0.0, -0.903], [-6.387, -7.665, -0.903], [-6.387, -5.11, -0.903], [-1.278, -2.555, -0.903], [-3.832, -2.555, -0.903], [-5.11, -2.555, 0.0], [0.0, 0.0, 0.0], [-2.555, -7.665, 0.0], [-2.555, -2.555, 0.0], [-2.555, 0.0, 0.0], [-5.11, -7.665, 0.0], [-5.11, -5.11, 0.0], [-2.555, -5.11, 0.0], [-5.11, -1.278, 0.903], [-2.555, -8.942, 0.903], [-2.555, -6.387, 0.903], [-2.555, -1.278, 0.903], [-5.11, -8.942, 0.903], [-5.11, -6.387, 0.903], [-5.11, -3.832, 0.903], [-2.555, -3.832, 0.903], [-3.832, -3.832, 1.807], [-3.832, -1.278, 1.807], [-6.387, -8.942, 1.807], [-1.278, -3.832, 1.807], [-1.278, -1.278, 1.807], [-3.832, -8.942, 1.807], [-3.832, -6.387, 1.807], [-6.387, -6.387, 1.807], [-3.832, -2.555, 2.71], [-3.832, 0.0, 2.71], [-6.387, -7.665, 2.71], [-1.278, -2.555, 2.71], [-1.278, 0.0, 2.71], [-3.832, -7.665, 2.71], [-3.832, -5.11, 2.71], [-6.387, -5.11, 2.71], [-2.553, -5.1, 3.613], [-2.554, -2.552, 3.613], [-2.556, -0.002, 3.605], [-5.11, -5.112, 3.613], [-5.11, -2.564, 3.616], [-0.001, -0.001, 3.606], [-2.556, -7.657, 3.605], [-5.11, -7.667, 3.604], [-2.562, -8.94, 4.501], [-5.12, -8.945, 4.506], [-5.102, -6.384, 4.51], [-5.112, -1.287, 4.507], [-2.559, -1.282, 4.516], [-2.552, -6.373, 4.508], [-2.55, -3.825, 4.538], [-5.108, -3.84, 4.537], [-6.398, -8.945, 5.398], [-3.841, -8.938, 5.397], [-3.826, -6.384, 5.41], [-6.382, -6.384, 5.404], [-3.839, -1.279, 5.414], [-1.277, -1.277, 5.413], [-3.828, -3.83, 5.443], [-1.272, -3.832, 5.45], [-6.391, -7.654, 6.278], [-3.836, -7.653, 6.288], [-3.846, -0.008, 6.293], [-1.283, -0.005, 6.289], [-3.822, -5.122, 6.344], [-3.83, -2.543, 6.347], [-6.38, -5.129, 6.351], [-1.274, -2.536, 6.355], [-5.127, -7.677, 7.182], [-2.548, -7.656, 7.182], [-2.577, -10.199, 7.199], [-2.558, -0.002, 7.187], [-5.09, -5.146, 7.255], [-2.549, -5.144, 7.263], [-5.096, -2.519, 7.263], [-2.558, -2.517, 7.264], [-5.132, -8.959, 8.021], [-2.565, -8.906, 8.031], [-2.524, -3.834, 8.141], [-5.081, -3.838, 8.142], [-5.096, -6.448, 8.16], [-2.559, -6.441, 8.188], [-5.111, -1.217, 8.172], [-2.58, -1.225, 8.19], [-3.857, -8.813, 8.9], [-3.795, -3.838, 8.899], [-6.41, -9.023, 8.912], [-3.852, -6.786, 9.088], [-3.873, -0.892, 9.104], [-6.364, -6.459, 9.055], [-1.282, -1.214, 9.072], [-1.229, -3.839, 9.102], [-6.326, -7.906, 9.924], [-3.785, -9.948, 9.973], [-6.29, -5.186, 9.982], [-1.186, -2.516, 9.986], [-3.745, -3.842, 10.272], [-4.554, -8.273, 11.056], [-7.118, -9.674, 11.086], [-1.97, -0.952, 11.29], [-4.65, -5.256, 11.297], [-4.643, -2.44, 11.301], [-2.007, -6.713, 11.313], [-2.093, -3.842, 11.367], [-2.881, -8.239, 12.298], [-5.432, -9.676, 12.308], [-5.454, -6.786, 12.372], [-0.332, -0.905, 12.384], [-2.91, -2.369, 12.467], [-2.92, -5.32, 12.47], [-5.456, -3.846, 12.494], [-6.306, -8.257, 13.397], [-3.749, -9.649, 13.408], [-3.757, -0.894, 13.411], [-3.774, -6.803, 13.404], [-6.317, -5.314, 13.51], [-1.197, -2.371, 13.511], [-3.757, -3.852, 13.517], [-7.172, -9.683, 15.602], [-4.624, -8.231, 15.604], [-2.069, -6.803, 15.606], [-4.597, -2.358, 15.632], [-2.066, -0.887, 15.611], [-4.602, -5.334, 15.632], [-2.039, -3.845, 15.64], [-3.748, -9.682, 17.757], [-6.305, -8.228, 17.757], [-3.752, -6.77, 17.759], [-1.196, -2.38, 17.753], [-3.748, -0.918, 17.761], [-6.31, -5.312, 17.753], [-3.755, -3.845, 17.756], [-0.336, -0.922, 18.861], [-5.444, -9.683, 18.863], [-2.891, -8.225, 18.864], [-5.452, -3.849, 18.855], [-2.893, -2.387, 18.858], [-5.451, -6.768, 18.86], [-2.898, -5.308, 18.857], [-7.143, -9.683, 19.967], [-4.591, -8.223, 19.965], [-2.039, -6.764, 19.965], [-4.591, -2.39, 19.962], [-2.033, -0.928, 19.959], [-4.596, -5.308, 19.963], [-2.038, -3.852, 19.958], [-3.74, -9.674, 22.089], [-6.282, -8.207, 22.102], [-3.729, -6.762, 22.117], [-1.185, -2.402, 22.088], [-3.734, -0.928, 22.08], [-6.285, -5.307, 22.118], [-3.727, -3.865, 22.1]]}}, {"contact_face": "(0001)", "contact_strains_percent": [6.3, 2.3], "area_angstrom2": 39.2, "formula": "C20Al15B55N55V40", "electron_barrier_eV": 3.07, "hole_barrier_eV": 2.71, "interface_energy_J_per_m2": 2.91, "rough_electron_barriers_at_the_semiconductors_upper_and_lower_faces_from_the_field_in_its_middle_eV": [2.9, 3.24], "k_mesh": [6, 4, 1], "largest_force_eV_per_angstrom": 0.26, "relaxation_settled": true, "thickest_mixed_layer_angstrom": 0.0, "contact_atoms": 75, "contact_atoms_over_3.6_angstrom_from_the_semiconductors": 50, "structure_from_the_learned_potential": {"lattice_angstrom": [[-5.11, 0.0, 0.0], [-2.555, -7.665, 0.0], [-1.337, 2.677, 40.498]], "species": ["V", "V", "V", "V", "V", "C", "C", "C", "C", "C", "V", "V", "V", "V", "V", "N", "B", "N", "N", "N", "B", "B", "B", "B", "B", "B", "N", "N", "N", "N", "N", "N", "B", "B", "B", "B", "B", "B", "N", "N", "N", "N", "N", "N", "B", "B", "B", "B", "B", "B", "N", "N", "N", "N", "N", "N", "B", "B", "B", "B", "B", "B", "N", "N", "N", "N", "N", "N", "B", "B", "B", "B", "B", "B", "N", "N", "N", "N", "N", "N", "B", "B", "B", "B", "B", "B", "N", "N", "N", "N", "N", "N", "B", "B", "B", "B", "B", "B", "N", "N", "N", "N", "N", "N", "B", "B", "B", "B", "B", "B", "N", "N", "N", "N", "N", "N", "B", "B", "B", "B", "B", "B", "N", "N", "N", "V", "V", "V", "V", "V", "C", "C", "C", "C", "C", "V", "V", "V", "V", "V", "Al", "Al", "Al", "Al", "Al", "V", "V", "V", "V", "V", "C", "C", "C", "C", "C", "V", "V", "V", "V", "V", "Al", "Al", "Al", "Al", "Al", "V", "V", "V", "V", "V", "C", "C", "C", "C", "C", "V", "V", "V", "V", "V", "Al", "Al", "Al", "Al", "Al"], "cartesian_positions_angstrom": [[-3.921, -4.978, -11.869], [-1.364, -0.403, -11.868], [-3.946, -1.94, -11.827], [-6.527, -6.529, -11.796], [-1.393, -3.443, -11.783], [-4.804, -6.532, -10.809], [-2.249, -4.991, -10.779], [-2.232, -1.943, -10.774], [-4.808, -0.395, -10.755], [-4.799, -3.434, -10.75], [-3.054, -0.453, -9.767], [-5.614, -4.995, -9.727], [-3.173, -3.501, -9.665], [-3.236, -6.49, -9.653], [-5.658, -1.809, -9.638], [-3.83, -5.019, -8.268], [-3.882, -1.938, -8.238], [-1.244, -0.181, -8.214], [-6.396, -5.069, -8.095], [-3.811, -0.37, -7.974], [-5.099, -5.086, -7.313], [-2.572, -5.092, -7.315], [-2.499, -0.077, -7.235], [-0.012, -0.062, -7.232], [-4.936, -2.476, -7.065], [-2.798, -2.522, -7.07], [-5.092, -6.398, -6.384], [-2.562, -6.394, -6.379], [-5.113, -3.804, -6.352], [-2.567, -3.82, -6.342], [-2.504, -1.291, -6.237], [-5.145, -1.262, -6.215], [-6.382, -6.382, -5.465], [-3.829, -6.394, -5.453], [-6.394, -3.825, -5.422], [-3.838, -3.838, -5.401], [-3.828, -1.261, -5.343], [-1.271, -1.287, -5.337], [-6.387, -5.109, -4.55], [-3.835, -5.114, -4.537], [-6.381, -7.643, -4.51], [-3.832, -2.562, -4.496], [-3.832, -7.654, -4.502], [-1.277, -2.57, -4.489], [-5.114, -5.113, -3.624], [-5.112, -2.565, -3.591], [-2.551, -5.112, -3.624], [-2.55, -2.565, -3.592], [-2.547, 0.013, -3.6], [0.0, 0.013, -3.602], [-5.11, -3.832, -2.71], [-5.11, -1.278, -2.71], [-2.555, -3.832, -2.71], [-2.555, -1.278, -2.71], [-5.11, -6.387, -2.71], [-2.555, -6.387, -2.71], [-3.832, -6.387, -1.807], [-3.832, -3.832, -1.807], [-6.387, -6.387, -1.807], [-1.278, -3.832, -1.807], [-1.278, -1.278, -1.807], [-3.832, -1.278, -1.807], [-3.832, -5.11, -0.903], [-3.832, -2.555, -0.903], [-6.387, -5.11, -0.903], [-1.278, -2.555, -0.903], [-1.278, 0.0, -0.903], [-3.832, 0.0, -0.903], [0.0, 0.0, 0.0], [-2.555, -5.11, 0.0], [-2.555, 0.0, 0.0], [-5.11, -5.11, 0.0], [-5.11, -2.555, 0.0], [-2.555, -2.555, 0.0], [-2.555, -6.387, 0.903], [-2.555, -3.832, 0.903], [-5.11, -6.387, 0.903], [-5.11, -3.832, 0.903], [-5.11, -1.278, 0.903], [-2.555, -1.278, 0.903], [-3.832, -1.278, 1.807], [-6.387, -6.387, 1.807], [-1.278, -1.278, 1.807], [-3.832, -6.387, 1.807], [-3.832, -3.832, 1.807], [-1.278, -3.832, 1.807], [-3.832, 0.0, 2.71], [-6.387, -5.11, 2.71], [-1.278, 0.0, 2.71], [-3.832, -5.11, 2.71], [-3.832, -2.555, 2.71], [-1.278, -2.555, 2.71], [-2.554, -2.563, 3.601], [-2.554, -0.01, 3.605], [-5.11, -2.554, 3.594], [0.001, 0.004, 3.605], [-2.555, -5.103, 3.603], [-5.108, -5.11, 3.596], [-5.114, -1.284, 4.509], [-5.111, -6.385, 4.504], [-5.116, -3.832, 4.511], [-2.552, -6.37, 4.522], [-2.564, -3.832, 4.517], [-2.552, -1.3, 4.522], [-3.846, -1.292, 5.397], [-3.847, -6.373, 5.398], [-1.264, -1.306, 5.404], [-3.838, -3.832, 5.395], [-6.369, -6.367, 5.401], [-1.288, -3.832, 5.406], [-6.377, -7.642, 6.292], [-1.272, -0.026, 6.291], [-3.847, -5.105, 6.326], [-3.849, -2.559, 6.329], [-1.282, -2.569, 6.355], [-6.39, -5.102, 6.348], [-2.546, -0.126, 7.121], [-2.547, -7.547, 7.116], [-2.58, -2.587, 7.219], [-2.579, -5.085, 7.215], [-5.102, -4.84, 7.245], [-5.103, -2.832, 7.247], [-2.658, -6.522, 8.111], [-2.661, -1.154, 8.113], [-2.663, -3.837, 8.135], [-4.437, -3.834, 9.28], [-4.369, -0.748, 9.299], [-4.37, -6.924, 9.3], [-1.889, -2.367, 9.467], [-1.891, -5.304, 9.467], [-0.996, -0.762, 10.431], [-6.107, -6.908, 10.431], [-3.585, -5.348, 10.473], [-3.584, -2.322, 10.475], [-6.11, -3.836, 10.536], [-5.271, -5.386, 11.486], [-5.272, -2.285, 11.486], [-2.717, -6.916, 11.485], [-2.718, -0.754, 11.485], [-2.734, -3.835, 11.552], [-4.429, -6.909, 13.646], [-1.88, -5.388, 13.654], [-4.448, -3.837, 13.659], [-1.88, -2.286, 13.654], [-4.429, -0.765, 13.646], [-2.721, -6.91, 15.801], [-5.277, -5.377, 15.802], [-2.721, -3.843, 15.798], [-5.277, -2.309, 15.802], [-2.721, -0.777, 15.801], [-1.014, -0.776, 16.87], [-6.124, -6.908, 16.87], [-3.568, -5.374, 16.868], [-6.124, -3.842, 16.868], [-3.568, -2.309, 16.868], [-4.414, -6.908, 17.934], [-1.859, -5.374, 17.934], [-4.413, -3.842, 17.933], [-1.859, -2.31, 17.934], [-4.414, -0.776, 17.934], [-2.698, -6.908, 20.084], [-5.253, -5.375, 20.084], [-2.699, -3.842, 20.084], [-5.253, -2.31, 20.084], [-2.698, -0.777, 20.084], [-4.416, -6.908, 22.233], [-1.86, -5.375, 22.234], [-4.416, -3.842, 22.234], [-1.86, -2.31, 22.233], [-4.416, -0.777, 22.233], [-1.014, -0.775, 23.3], [-6.124, -6.907, 23.301], [-3.57, -5.374, 23.302], [-6.124, -3.841, 23.302], [-3.57, -2.308, 23.301], [-2.722, -6.908, 24.365], [-5.278, -5.374, 24.368], [-2.722, -3.841, 24.365], [-5.278, -2.307, 24.368], [-2.722, -0.776, 24.364], [-4.435, -6.925, 26.516], [-1.893, -5.373, 26.518], [-4.43, -3.843, 26.514], [-1.894, -2.306, 26.521], [-4.428, -0.768, 26.517]]}, "structure_relaxed_in_r2scan": {"lattice_angstrom": [[-5.11, 0.0, 0.0], [-2.555, -7.665, 0.0], [-1.243, 2.677, 40.298]], "species": ["V", "V", "V", "V", "V", "C", "C", "C", "C", "C", "V", "V", "V", "V", "V", "N", "B", "N", "N", "N", "B", "B", "B", "B", "B", "B", "N", "N", "N", "N", "N", "N", "B", "B", "B", "B", "B", "B", "N", "N", "N", "N", "N", "N", "B", "B", "B", "B", "B", "B", "N", "N", "N", "N", "N", "N", "B", "B", "B", "B", "B", "B", "N", "N", "N", "N", "N", "N", "B", "B", "B", "B", "B", "B", "N", "N", "N", "N", "N", "N", "B", "B", "B", "B", "B", "B", "N", "N", "N", "N", "N", "N", "B", "B", "B", "B", "B", "B", "N", "N", "N", "N", "N", "N", "B", "B", "B", "B", "B", "B", "N", "N", "N", "N", "N", "N", "B", "B", "B", "B", "B", "B", "N", "N", "N", "V", "V", "V", "V", "V", "C", "C", "C", "C", "C", "V", "V", "V", "V", "V", "Al", "Al", "Al", "Al", "Al", "V", "V", "V", "V", "V", "C", "C", "C", "C", "C", "V", "V", "V", "V", "V", "Al", "Al", "Al", "Al", "Al", "V", "V", "V", "V", "V", "C", "C", "C", "C", "C", "V", "V", "V", "V", "V", "Al", "Al", "Al", "Al", "Al"], "cartesian_positions_angstrom": [[-3.972, -4.983, -11.84], [-1.41, -0.38, -11.834], [-3.992, -1.927, -11.815], [-6.554, -6.509, -11.768], [-1.431, -3.434, -11.768], [-4.845, -6.526, -10.768], [-2.295, -4.962, -10.746], [-2.255, -1.935, -10.767], [-4.854, -0.389, -10.745], [-4.83, -3.413, -10.736], [-3.133, -0.45, -9.771], [-5.671, -4.967, -9.716], [-3.198, -3.466, -9.647], [-3.252, -6.477, -9.64], [-5.698, -1.822, -9.599], [-3.833, -5.021, -8.254], [-3.895, -1.919, -8.236], [-1.251, -0.166, -8.198], [-6.406, -5.096, -8.077], [-3.822, -0.338, -7.989], [-5.104, -5.1, -7.309], [-2.578, -5.098, -7.31], [-2.51, -0.073, -7.242], [-0.023, -0.067, -7.234], [-4.983, -2.493, -7.108], [-2.75, -2.536, -7.114], [-5.087, -6.404, -6.378], [-2.567, -6.402, -6.367], [-5.113, -3.807, -6.353], [-2.571, -3.818, -6.343], [-2.516, -1.303, -6.261], [-5.144, -1.281, -6.227], [-6.383, -6.39, -5.473], [-3.833, -6.399, -5.452], [-6.393, -3.828, -5.435], [-3.842, -3.834, -5.417], [-3.834, -1.265, -5.368], [-1.28, -1.295, -5.358], [-6.389, -5.115, -4.543], [-3.836, -5.112, -4.534], [-6.384, -7.652, -4.513], [-3.833, -2.56, -4.5], [-3.835, -7.663, -4.503], [-1.28, -2.575, -4.491], [-5.113, -5.113, -3.626], [-5.111, -2.562, -3.601], [-2.557, -5.112, -3.626], [-2.556, -2.563, -3.601], [-2.553, 0.011, -3.61], [-0.003, 0.01, -3.611], [-5.11, -3.832, -2.71], [-5.11, -1.278, -2.71], [-2.555, -3.832, -2.71], [-2.555, -1.278, -2.71], [-5.11, -6.387, -2.71], [-2.555, -6.387, -2.71], [-3.832, -6.387, -1.807], [-3.832, -3.832, -1.807], [-6.387, -6.387, -1.807], [-1.278, -3.832, -1.807], [-1.278, -1.278, -1.807], [-3.832, -1.278, -1.807], [-3.832, -5.11, -0.903], [-3.832, -2.555, -0.903], [-6.387, -5.11, -0.903], [-1.278, -2.555, -0.903], [-1.278, 0.0, -0.903], [-3.832, 0.0, -0.903], [0.0, 0.0, 0.0], [-2.555, -5.11, 0.0], [-2.555, 0.0, 0.0], [-5.11, -5.11, 0.0], [-5.11, -2.555, 0.0], [-2.555, -2.555, 0.0], [-2.555, -6.387, 0.903], [-2.555, -3.832, 0.903], [-5.11, -6.387, 0.903], [-5.11, -3.832, 0.903], [-5.11, -1.278, 0.903], [-2.555, -1.278, 0.903], [-3.832, -1.278, 1.807], [-6.387, -6.387, 1.807], [-1.278, -1.278, 1.807], [-3.832, -6.387, 1.807], [-3.832, -3.832, 1.807], [-1.278, -3.832, 1.807], [-3.832, 0.0, 2.71], [-6.387, -5.11, 2.71], [-1.278, 0.0, 2.71], [-3.832, -5.11, 2.71], [-3.832, -2.555, 2.71], [-1.278, -2.555, 2.71], [-2.555, -2.562, 3.618], [-2.555, -0.007, 3.601], [-5.11, -2.556, 3.612], [-0.0, 0.001, 3.601], [-2.555, -5.1, 3.619], [-5.11, -5.109, 3.613], [-5.109, -1.281, 4.499], [-5.11, -6.387, 4.494], [-5.114, -3.832, 4.536], [-2.553, -6.376, 4.497], [-2.552, -3.83, 4.562], [-2.552, -1.292, 4.504], [-3.83, -1.275, 5.389], [-3.831, -6.391, 5.383], [-1.276, -1.29, 5.393], [-3.859, -3.836, 5.457], [-6.388, -6.373, 5.388], [-1.253, -3.838, 5.479], [-6.38, -7.64, 6.24], [-1.271, -0.019, 6.243], [-3.856, -5.149, 6.347], [-3.854, -2.522, 6.347], [-1.267, -2.529, 6.375], [-6.377, -5.144, 6.382], [-2.546, 0.023, 7.109], [-2.544, -7.687, 7.109], [-2.582, -2.531, 7.214], [-2.585, -5.135, 7.215], [-5.096, -5.332, 7.304], [-5.097, -2.332, 7.303], [-2.644, -6.568, 8.089], [-2.642, -1.096, 8.09], [-2.675, -3.832, 8.121], [-4.325, -3.834, 9.327], [-4.382, -0.756, 9.21], [-4.384, -6.912, 9.209], [-1.836, -2.354, 9.426], [-1.834, -5.314, 9.426], [-0.967, -0.747, 10.4], [-6.077, -6.922, 10.4], [-3.532, -5.362, 10.444], [-3.532, -2.307, 10.445], [-6.046, -3.833, 10.497], [-5.219, -5.386, 11.447], [-5.217, -2.281, 11.446], [-2.669, -6.929, 11.446], [-2.669, -0.737, 11.45], [-2.668, -3.834, 11.543], [-4.393, -6.904, 13.608], [-1.839, -5.398, 13.609], [-4.422, -3.833, 13.616], [-1.839, -2.271, 13.61], [-4.394, -0.765, 13.609], [-2.664, -6.904, 15.74], [-5.219, -5.373, 15.734], [-2.66, -3.836, 15.721], [-5.219, -2.3, 15.734], [-2.664, -0.768, 15.739], [-0.953, -0.771, 16.803], [-6.063, -6.901, 16.803], [-3.506, -5.367, 16.795], [-6.063, -3.836, 16.793], [-3.506, -2.304, 16.795], [-4.353, -6.901, 17.866], [-1.798, -5.366, 17.863], [-4.351, -3.836, 17.858], [-1.798, -2.306, 17.862], [-4.353, -0.771, 17.867], [-2.621, -6.902, 19.985], [-5.177, -5.366, 19.985], [-2.624, -3.835, 19.986], [-5.178, -2.306, 19.985], [-2.622, -0.772, 19.985], [-4.352, -6.901, 22.105], [-1.797, -5.369, 22.107], [-4.354, -3.835, 22.107], [-1.797, -2.303, 22.107], [-4.353, -0.771, 22.106], [-0.954, -0.77, 23.172], [-6.064, -6.901, 23.17], [-3.51, -5.369, 23.172], [-6.063, -3.835, 23.174], [-3.511, -2.303, 23.172], [-2.666, -6.904, 24.236], [-5.221, -5.37, 24.238], [-2.667, -3.836, 24.234], [-5.222, -2.301, 24.241], [-2.668, -0.77, 24.233], [-4.401, -6.917, 26.353], [-1.858, -5.357, 26.356], [-4.387, -3.832, 26.354], [-1.86, -2.302, 26.359], [-4.387, -0.758, 26.361]]}}], "notes_on_the_results": {"notes": ["the search could add or remove atoms at the chemical potentials given, as if from a reservoir, and the interface energy includes what that gained; had the two crystals been their only source, with pure elements left over, the same cells would give 3.96 J/m², or less if those elements reacted in turn"]}, "run_times": ["structure search with the learned potential PET-MAD, 2 runs (185 to 238 atoms): 1,221 to 1,725 s each on 16 vCPUs (AMD EPYC).", "r²SCAN relaxation in our DFT code, 2 runs (185 to 238 atoms): 522 to 848 s each on 16 vCPUs (AMD EPYC, Intel Xeon).", "r²SCAN single point in our DFT code (238 atoms): 2,429 s on 16 vCPUs (Intel Xeon).", "r²SCAN single point in our DFT code (185 atoms): 231 s on 16 vCPUs (Intel Xeon)."]}